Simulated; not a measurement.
{"formula": "CsPaBr6", "space_group": "R-3m", "property": "refractive index and optical absorption", "method": {"name": "r²SCAN+rVV10 by independent particles, moved to HSE06's gap, without excitons, local fields, phonons or spin–orbit coupling", "program": "dft", "known_error": "In our tests on 54 crystals with direct gaps over 1.2 eV, it missed the refractive index measured below the gap by 3% on average, while Abbe numbers were about a quarter too high, and absorption near the edge was often only half the measured."}, "notes": ["If p, d or f levels of Pa form a band edge, spin–orbit coupling mixes them, which can brighten a weak or forbidden transition, though not one that parity forbids. r²SCAN+rVV10 misplaces the f levels of Pa, so the transitions from or to them are unreliable.", "The onsets share the error of HSE06's gap. In our three tests on gaps that end in an empty f level, HSE06 without spin–orbit coupling lay 0 to 1.1 eV above the measured optical gap.", "Coordinates of k are in the reciprocal axes of the conventional cell.", "The remaining notes are on the crystal's structure and ground state.", "Few compounds of Pa have been made, so a missing competing phase is likelier than usual.", "Where empty 5f levels set the gap, that in r²SCAN+rVV10 can be far narrower than a hybrid functional's, and we haven't tested it against measurement.", "With spin–orbit coupling a gap in r²SCAN+rVV10 is usually too narrow, so it needn't be nearer the real one than the gap without."], "caution": "Some of these results are doubtful; see the notes after them.", "structure": {"cell": {"a": 7.46, "c": 20.387}, "sites": [["Cs", "3a", 0, 0, 0], ["Pa", "3b", 0, 0, 0.5], ["Br", "18h", 0.1702, 0.8298, 0.4229]], "relaxed_in": "r²SCAN+rVV10", "starting_structure": "a calculated one from the Open Quantum Materials Database"}, "values": {"refractive_index_at_long_wavelengths": 1.83, "electronic_permittivity": 3.34, "refractive_index_at_589_nm": 1.89, "birefringence_at_long_wavelengths": 0.001, "birefringence_at_589_nm": 0.001, "abbe_number": 16, "onset_of_direct_absorption_at_1_per_μm_eV": 3.6, "onset_above_band_gap_eV": 0.25, "onset_of_direct_absorption_at_10_per_μm_eV": 3.65, "direct_absorption_at_589_nm_per_μm": 0, "efficiency_of_an_ideal_solar_cell_0.5_μm_thick_by_direct_absorption_percent": 0.9}, "ground_state": {"method": "r²SCAN+rVV10", "program": "dft", "energy_above_hull_meV_per_atom": 63, "magnetic_order": "none"}, "notes_on_the_results": {"notes": ["Every transition is moved up by 1.18 eV, which makes the least direct gap 3.35 eV, as in HSE06. That is also its band gap.", "The transition across r²SCAN+rVV10's least direct gap, at the zone-boundary point k = (0, 0, 1.5), is forbidden or nearly so: its Kane energy 2|p|²/m is under 0.01 eV. No transition at that point up to 3.0 eV higher has a mean Kane energy of 1 eV.", "Up to 10 eV, the mean ε₂, smoothed by 0.1 eV, has peaks of 2.1 at 3.9 eV, 1.7 at 5.1 eV, 4.7 at 6.7 eV and 3.2 at 9.6 eV.", "Spin–orbit coupling, which is left out, narrows the least direct gap by 0.25 eV, and may move the onsets by as much.", "The remaining notes are on the crystal's structure and ground state.", "The crystal lies 63 meV per atom above another structure of this formula, one built by analogy with a form of CsTaI₆, in space group C2/c."]}, "run_times": {"this_property": ["HSE06 single point with band energies (8 atoms, 3×3×3 k-mesh, bands at 3 k-points): 28 s on 16 vCPUs (AMD EPYC).", "r²SCAN+rVV10 single point with independent-particle optics (8 atoms, 4×4×4 k-mesh, 99 bands, k·p interpolation between the k-points): 44 s on 4 vCPUs (Intel Xeon).", "r²SCAN+rVV10 single point with independent-particle optics (8 atoms, 4×4×4 k-mesh, 1 k-point for the optics, 31 empty bands): 38 s on 4 vCPUs (Intel Xeon).", "Together these used 13 vCPU-minutes."]}}